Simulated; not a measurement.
{"formula": "SrLaMn2O6", "space_group": "I-42m", "property": "magnetic ground state among collinear orders", "method": {"name": "r²SCAN+U (U = 1.7 eV on Mn)", "program": "dft", "known_error": "On oxides and halides with a U in our tests, it told rightly whether a magnet has a net moment or is an antiferromagnet in 158 of 184, missed measured ordered moments by 0.3 μB on average, and gave an order to 10 of 11 that really have none. Its competing phases and elements may have used any of our builds. Put on one zero, their energies agreed within 0.13 meV per atom in nine of ten, but about one magnetic run in fifty ended in another state."}, "notes": ["The moments are spins alone, and a site's is that within a sphere whose radius is about 0.4 of its atom's shortest bond.", "The polarisation is averaged over about 0.1 eV."], "caution": "Some of these results are doubtful; see the notes after them.", "structure": {"cell": {"a": 5.431, "c": 7.807}, "sites": [["Sr", "2a", 0, 0, 0], ["La", "2b", 0, 0, 0.5], ["Mn", "4d", 0, 0.5, 0.25], ["O", "4c", 0, 0.5, 0], ["O", "8i", 0.2156, 0.2156, 0.2553]], "relaxed_in": "r²SCAN+U (U = 1.7 eV on Mn)", "starting_structure": "a calculated one from the Alexandria database"}, "values": {"magnetic_order": "ferromagnetic", "kind_of_order_is_decided_in_this_method": true, "net_moment_μB_per_formula_unit": 7.0, "magnetisation_T": 0.71, "site_moments_μB": {"Mn": 3.11}, "spin_polarisation_at_fermi_level_percent": 100, "whole_band_gap_of_the_insulating_spin_eV": 3.24, "list_of_orders": [{"order": "parallel spins", "energy_meV_per_magnetic_atom": 0}, {"order": "spins opposed in 1/4 of the Mn–Mn pairs at 3.84 Å and none at 3.91 Å", "energy_meV_per_magnetic_atom": 32}, {"order": "spins opposed in half of the Mn–Mn pairs at 3.84 Å and none at 3.91 Å", "energy_meV_per_magnetic_atom": 44}, {"order": "spins opposed in none of the Mn–Mn pairs at 3.84 Å and all at 3.91 Å", "energy_meV_per_magnetic_atom": 83}, {"order": "spins opposed in all of the Mn–Mn pairs at 3.84 Å and all at 3.91 Å", "energy_meV_per_magnetic_atom": 352}]}, "ground_state": {"method": "r²SCAN+U", "program": "dft", "energy_above_hull_meV_per_atom": 0}, "notes_on_the_results": {"notes": ["By their coarse meshes of k-points, the list's energies can be several meV off.", "The pairs that O bridges at over 140° are Mn–O–Mn at 3.84 Å (164°) and 3.90 Å (180°).", "This is the lowest state found from nine collinear starts. The list's distances and energies, per Mn, are from rougher runs with fewer k-points, on the structure relaxed from parallel spins. With the two compared states relaxed and with the full k-points, the best other state of short period (spins opposed in half of the pairs at 3.84 Å and none at 3.91 Å) lies 28 meV per Mn higher. An order that turns over less often, as with two layers up and two down, or unevenly, as with one spin in four, lies closer to parallel spins, at +25 meV per Mn with the full k-points, but isn't counted as the best other state. The list leaves out further states, from +131 up.", "The best other state, which lay at +44 meV per Mn in the rougher runs, has relaxed into a structure that differs from the ground state's by a strain of up to 1.8%. A start with parallel spins that is relaxed from there reaches no clearly lower form.", "The electrons with a U may settle in several states, and this is the lowest that a search found in this cell.", "It is a half-metal, with its gap in the minority spin.", "The crystal comes out as a metal with its U, which suits insulators: a U favours moments, and an order of charges or orbitals that would open a gap can be missed."]}}